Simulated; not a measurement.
{"material": "amorphous Ge₂₃Sb₁₁Se₄₂S₂₄", "nominal_atomic_percent": {"Ge": 23.0, "S": 24.0, "Sb": 11.0, "Se": 42.0}, "how_its_cells_were_made": "A learned potential (a NEP) cooled 6 melts of about 99 atoms (starting temperature 1200 K) at 0.7 K/ps, under 0.3 GPa, and another, PET-MAD, annealed them. VASP, in r²SCAN+rVV10 without spin, then relaxed each glass's atoms and volume at 0 K. The melts were cooled under a load, which was chosen to bring six trial glasses near their measured densities. So fast a quench leaves more disorder than a real glass has, and the composition may really crystallise or unmix.", "cell": "Number 6 of 6. One cell's values scatter about the glass's.", "atoms_in_the_cell": {"Ge": 23, "S": 24, "Sb": 12, "Se": 42}, "structure": {"method": "A learned potential's quench, last relaxed in r²SCAN+rVV10 by our DFT code.", "cubic_cell_side_angstrom": 14.37, "positions_angstrom": {"Ge": [[8.78, 12.28, 9.44], [0.15, 13.03, 2.15], [3.3, 11.36, 2.24], [11.89, 7.97, 13.2], [8.33, 5.8, 8.14], [8.34, 3.98, 13.46], [2.1, 9.2, 8.06], [0.03, 0.38, 11.5], [3.78, 11.78, 7.69], [9.07, 7.64, 0.0], [1.88, 5.93, 0.92], [4.38, 11.0, 13.9], [5.55, 11.86, 10.82], [11.44, 2.28, 13.49], [6.89, 7.84, 2.75], [6.28, 6.32, 5.15], [3.49, 7.93, 3.44], [13.17, 13.02, 4.92], [2.79, 2.59, 10.61], [7.82, 13.86, 3.75], [10.19, 11.07, 3.77], [13.52, 3.97, 5.16], [6.31, 3.88, 10.5]], "S": [[10.31, 5.63, 7.15], [2.86, 6.63, 13.43], [1.76, 4.46, 10.04], [1.15, 8.31, 6.25], [6.85, 2.72, 12.36], [5.36, 11.6, 1.45], [12.55, 8.37, 8.16], [1.59, 0.78, 9.95], [8.37, 4.12, 9.62], [7.31, 5.7, 3.24], [13.24, 9.5, 13.9], [13.29, 0.18, 3.27], [6.67, 4.95, 6.83], [13.04, 6.12, 5.3], [9.57, 0.13, 2.54], [8.11, 9.09, 1.39], [11.03, 11.26, 1.7], [0.57, 3.55, 3.46], [9.84, 8.76, 12.63], [14.37, 13.9, 6.54], [8.43, 2.96, 1.06], [4.9, 7.91, 1.73], [10.26, 0.42, 13.19], [5.87, 0.28, 2.92]], "Sb": [[10.15, 3.15, 7.04], [8.37, 0.59, 0.4], [11.64, 0.15, 8.46], [1.19, 1.24, 5.06], [12.38, 9.23, 2.1], [4.3, 4.65, 13.62], [3.5, 5.61, 8.77], [9.51, 9.46, 7.59], [14.37, 2.82, 1.09], [14.19, 6.64, 7.47], [13.43, 9.01, 10.36], [5.79, 1.87, 4.79]], "Se": [[2.27, 10.28, 0.4], [10.71, 8.88, 4.3], [5.16, 5.96, 10.73], [9.21, 0.23, 9.38], [10.7, 10.89, 9.44], [4.95, 9.56, 10.7], [7.65, 11.33, 7.59], [1.33, 7.46, 2.64], [5.71, 9.31, 12.94], [3.82, 0.72, 6.31], [2.44, 13.62, 2.26], [3.91, 6.27, 5.1], [1.55, 11.47, 8.46], [1.53, 7.83, 9.88], [4.0, 12.85, 5.53], [7.83, 11.51, 3.89], [11.55, 2.7, 4.88], [13.58, 2.46, 12.38], [10.44, 4.18, 12.44], [7.75, 12.1, 11.57], [14.1, 5.24, 0.28], [3.31, 10.18, 4.31], [3.31, 4.21, 1.66], [11.8, 2.71, 1.41], [12.84, 6.72, 11.47], [4.89, 2.27, 9.44], [2.9, 2.51, 12.96], [10.94, 12.58, 5.52], [4.23, 12.88, 12.5], [6.88, 8.61, 5.02], [7.73, 0.58, 5.86], [11.13, 6.81, 0.89], [1.02, 13.2, 13.03], [14.22, 11.21, 3.71], [13.48, 12.94, 0.03], [5.12, 13.24, 8.95], [7.34, 6.11, 13.79], [4.44, 9.49, 7.65], [0.68, 3.13, 6.8], [12.77, 13.38, 10.53], [11.91, 2.69, 8.91], [7.85, 7.91, 8.97]]}}, "density": {"method": "The volume that VASP's r²SCAN+rVV10 gave after the learned potential's quench.", "known_error": "It was about 4% under the measured density in 32 chalcogenide glasses and films.", "g_per_cm3": 4.04}, "thermal_conductivity": {"method": "Calculated by the harmonic theory of Allen and Feldman, in r²SCAN+rVV10 without spin, by our plane-wave PAW DFT code. That relaxed the cell's atoms again at its volume, to 0.003 eV/Å, and found its force constants by perturbation theory, at 300 eV and Γ. They were interpolated to 4×4×4 wavevectors. The long-ranged forces of the Born charges are left out in this cell, where the filled and empty levels at that k-point, which may be a defect's, lie within 0.5 eV, and the levels there are smeared by 0.05 eV. A mode's diffusivity sums its couplings to the others by the heat flux, and we gave that sum's delta function a Gaussian's standard deviation of 0.45 meV, which is four spacings of the lower half of the modes. The modes have Bose–Einstein statistics, and the structure is frozen at every temperature. Anharmonicity, the long free paths of sound waves, any electrons' heat and a film's interfaces are left out.", "known_error": "It usually reads low, and it failed its check on changes. For about 35 chalcogenide glasses and films at room temperature, it gave a median of about 0.75 of the measured value, and 0.6 to 1.15 for eight in ten. Most bulk selenides read about 0.7, as did Ge₂Sb₂Te₅, the best-measured film, while one laboratory's films and two Te-rich glasses mostly read high. It followed the changes among bulk Ge–Ga–Se glasses, but among like tellurides it did worse than assuming none. Other temperatures are unchecked, and many such glasses soften or crystallise below 600 K.", "at_300_k_w_per_m_k": 0.147, "along_x_y_and_z_at_300_k_w_per_m_k": [0.163, 0.126, 0.153], "by_temperature_w_per_m_k": {"100 K": 0.132, "150 K": 0.14, "200 K": 0.144, "250 K": 0.146, "300 K": 0.147, "400 K": 0.148, "500 K": 0.149, "600 K": 0.149}}, "run_times": ["r²SCAN+rVV10 relaxation, perturbation theory and Allen–Feldman sums in our DFT code (101 atoms): 753 s on 16 vCPUs (AMD EPYC)."]}